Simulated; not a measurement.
{"formula": "Cu2As2O7", "space_group": "C2/m", "property": "band gap", "method": {"name": "HSE06, without phonons or spin–orbit coupling", "program": "dft", "known_error": "In our tests on nine magnetic oxides of copper, HSE06's gap was always wider than the measured one, by 1.4 eV on average."}, "notes": ["Whether the gap is direct is judged in the zone of the magnetic cell, which is twice as large as the crystal's primitive cell and folds its bands.", "Excitations within a partly filled d shell can absorb light far below this gap.", "The remaining notes are on the crystal's structure and ground state.", "A real form can lie above another if it is made at high pressure or temperature. DFT can also misrank two forms, as r²SCAN puts rutile above anatase, and hcp Co above bcc.", "r²SCAN can choose the wrong magnetic order, or give one to a crystal that really has none."], "values": {"band_gap_eV": 4.16, "gap_type": "indirect", "least_direct_gap_eV": 4.25, "sizes_of_the_largest_moments_within_atomic_spheres_μB": {"Cu": 0.78}}, "structure": {"cell": {"a": 7.231, "b": 8.247, "c": 4.89, "beta": 111.35}, "sites": [["Cu", "4g", 0, 0.3136, 0], ["As", "4i", 0.2061, 0, 0.4049], ["O", "2c", 0, 0, 0.5], ["O", "4i", 0.3982, 0, 0.7334], ["O", "8j", 0.2072, 0.1676, 0.2158]], "relaxed_in": "r²SCAN", "starting_structure": "a calculated one from the Materials Project"}, "ground_state": {"method": "r²SCAN", "program": "dft", "energy_above_hull_meV_per_atom": 12, "band_gap_eV": 1.47, "magnetic_order": "antiferromagnetic"}, "notes_on_the_results": {"notes": ["The remaining notes are on the crystal's structure and ground state.", "Another structure of this formula, a measured one (COD 4505377) in space group C2/c, lies 10 meV per atom below the crystal."]}, "run_times": {"this_property": ["HSE06 single point with band energies (22 atoms, 36 k-points, bands at 8 k-points, spin-polarised): 79 s on 16 vCPUs (AMD EPYC)."]}}